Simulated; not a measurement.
{"formula": "BaAgNiF6", "space_group": "C2", "property": "relaxed structure and formation energy", "method": {"name": "r²SCAN+U (U = 2.4 eV on Ni)", "program": "dft", "known_error": "On oxides and halides with a U in our tests, it missed measured formation enthalpies by 0.03 eV per atom and volumes by 1% on average. Its competing phases and elements may have used any of our builds. Put on one zero, their energies agreed within 0.13 meV per atom in nine of ten, but about one magnetic run in fifty ended in another state."}, "notes": ["The hull is built from a list of measured and predicted phases of these elements, in the same method. Most of those were relaxed by a learned potential and then loosely by DFT, which in a few left the potential's cell as it was.", "The energies of the metals with a U, and of O₂, F₂ and Cl₂, each have a shift that is fitted to measured formation enthalpies.", "In our tests on fluorides of Cr and Co, the method favoured the metal's higher valence by about 0.2 eV per metal atom, which bears on the energy above the hull.", "A label such as F1 counts that element's sites, in the structure's order.", "The formation energy is relative to fcc Ag, bcc Ba, Ni's fitted energy and F₂'s fitted energy.", "Our list of phases has no other structure of this formula, so none was compared.", "Its gap is called direct or indirect in the zone of the magnetic cell, which is twice as large as the crystal's primitive cell and folds its bands.", "r²SCAN+U can choose the wrong magnetic order, or give one to a crystal that really has none."], "caution": "Some of these results are doubtful; see the notes after them.", "values": {"formation_energy_eV_per_atom": -2.569, "energy_above_hull_meV_per_atom": 63, "band_gap_eV": 0.98, "gap_is_direct": true, "least_direct_gap_eV": 0.98, "density_g_per_cm3": 4.64, "volume_Å3_per_atom": 16.62, "magnetic_order": "antiferromagnetic", "kind_of_order_is_decided_in_this_method": false, "net_moment_μB_per_formula_unit": 0.0, "dimensions_of_bonding": 3, "is_polar": true, "nearest_neighbours_Å": {"Ni–F": 1.96, "Ag–F": 2.12, "Ba–F": 2.56}, "neighbours": {"Ag": "6 F (2 at 2.12, 2 at 2.13 and 2 at 2.44 Å) [AgF₆ octahedron, uneven bonds, angles 75 to 97°]", "Ba": "6 F (2 at 2.56, 2 at 2.63 and 2 at 2.65 Å) [BaF₆ octahedron, angles 85 to 105°]", "Ni": "6 F (2 at 1.96 and 4 at 2.04 Å) [NiF₆ octahedron, angles 82 to 99°]", "F1": "1 Ni at 2.04 Å, 1 Ag at 2.12 Å (Ni–F–Ag 100°) and 1 Ba at 2.63 Å", "F2": "1 Ni at 1.96 Å, 1 Ag at 2.44 Å and 1 Ba at 2.56 Å", "F3": "1 Ni at 2.04 Å, 1 Ag at 2.13 Å (Ni–F–Ag 103°) and 1 Ba at 2.65 Å"}, "shortest_distances_of_other_pairs_Å": {"Ag–Ni": 3.18}, "lowest_mixture_of_other_formulas": [{"formula": "Ba2Ni3F10", "space_group": "C2/m", "share_of_atoms": 0.556, "formation_energy_eV_per_atom": -3.089, "structure_is_from": "the Materials Project"}, {"formula": "AgF2", "space_group": "Pbca", "share_of_atoms": 0.222, "formation_energy_eV_per_atom": -1.342, "structure_is_from": "the Materials Project"}, {"formula": "BaAgF4", "space_group": "I4/mcm", "share_of_atoms": 0.222, "formation_energy_eV_per_atom": -2.778, "structure_is_from": "OQMD"}], "energy_above_that_mixture_meV_per_atom": 63}, "structure": {"cell": {"a": 5.734, "b": 9.434, "c": 5.534, "beta": 91.91}, "sites": [["Ag", "2a", 0, 0, 0], ["Ba", "2b", 0, 0.3292, 0.5], ["Ni", "2a", 0, 0.6629, 0], ["F", "4c", 0.1307, 0.8257, 0.2051], ["F", "4c", 0.1453, 0.5272, 0.2281], ["F", "4c", 0.1995, 0.1581, 0.1872]], "relaxed_in": "r²SCAN+U (U = 2.4 eV on Ni)", "before_relaxation": {"source": "a calculated one from the Alexandria database", "space_group": "C2", "cell": {"a": 5.832, "b": 9.547, "c": 5.584, "beta": 91.83}, "sites": [["Ag", "2a", 0, 0, 0], ["Ba", "2b", 0, 0.3315, 0.5], ["Ni", "2a", 0, 0.6637, 0], ["F", "4c", 0.1305, 0.826, 0.2092], ["F", "4c", 0.1449, 0.5283, 0.228], ["F", "4c", 0.1993, 0.1593, 0.1883]]}}, "notes_on_the_results": {"notes": ["A learned potential took the relaxation's first steps, and DFT finished it. Its relaxation looked for no distortion of lower symmetry, except any that an order of spins or orbitals brings. A separate calculation of its harmonic phonons, in the same method, gave an imaginary mode. That may mean that the crystal would distort at 0 K, but in a metal or a magnet it can also be only an error of that calculation. These values are for the structure as given.", "Through its 6 F, Ag shares edges with 3 Ni, and corners with 6 Ba. Through its 6 F, Ba shares corners with 6 Ag and 6 Ni. Through its 6 F, Ni shares edges with 3 Ag, and corners with 6 Ba.", "The magnetic order is undecided, since the lowest states are too close to rank with confidence.", "Occupations of the d shells' natural orbitals, out of 1 for each spin, with U = 2.4 eV on Ni: Ni, majority 1.00 × 4, 0.99 and minority 1.00, 0.99 × 2, 0.11, 0.10.", "The crystal has moments on Ag, which has no U, and in our tests on such compounds the gap in r²SCAN+U was typically a third of HSE06's."]}, "run_times": {"relaxation_and_ground_state": ["The learned potential PET-OMat, first guess at the structure, which DFT may not use (9 atoms): 10 s on 4 vCPUs (Intel Xeon).", "r²SCAN+U single point, 16 runs: from 12 s (9 atoms, 84 k-points, light settings) to 39 s (18 atoms, 45 k-points, spin-polarised, light settings) on 4 vCPUs (AMD EPYC), summing to 6.8 min.", "r²SCAN+U single point, 9 runs (spin-polarised): from 14 s (18 atoms, 48 k-points, light settings) to 52 s (18 atoms, 128 k-points) on 16 vCPUs (AMD EPYC), summing to 3.7 min.", "r²SCAN+U relaxation, 3 runs (spin-polarised): from 19 s (9 atoms, 120 k-points, 6 steps) to 22 s (18 atoms, 36 k-points, 8 steps) on 16 vCPUs (AMD EPYC), summing to 62 s.", "r²SCAN+U single point with band energies, 2 runs (18 atoms, 128 k-points, spin-polarised): 66 s (bands at 38 k-points) and 98 s (bands at 159 k-points) on 16 vCPUs (AMD EPYC).", "Together these used 2.5 vCPU-hours."]}}